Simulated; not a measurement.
{"step": "CCCCC* → CCCC* + C*", "face": "C54-TiSi₂(111)", "about": "Part of a survey of atoms and small clusters of C, B, Si and P, some with N or O, which a precursor or co-reactant might leave in the thermal atomic layer deposition of TiSi2 on itself. The slab was cut from the crystal at rev-vdW-DF2's lattice (a = 4.805, b = 8.267, c = 8.541 Å), and is 6.9 Å thick, with its lowest 42% of atoms held and Si outermost. In rev-vdW-DF2 it had the lowest surface energy of 26 endings of 9 low-index faces that aren't polar, each in its smallest cell, at chemical potentials midway between those of the film's equilibria with its two neighbouring solids. In rev-vdW-DF2's tests of this slab with Cl, CO and an adatom, a finer k-mesh than the energies' moved an energy of adsorption by up to 0.01 eV (1.1%), a wider cell (where the site was the same) by 0.006 eV (0.5%), and more held layers by 0.04 eV (3.5%), where the percentages are of those energies' mean size. The film is taken to be this form of the crystal, though it may grow in another, or be amorphous.", "method": "Plane-wave PAW DFT in our DFT code. rev-vdW-DF2 made the structures and vibrations, from starts that learned potentials proposed, and r²SCAN+rVV10, optB88-vdW and RPBE are single points on those structures. optB88-vdW is close kin to rev-vdW-DF2, so their agreement shows little, and RPBE has no dispersion, so it binds large fragments too weakly. A star marks what is adsorbed. Each fragment is alone in its cell on a clean face, where a film that grows is crowded and rough. Energies are electronic, with no zero-point energy unless they say so. The slab is Ti24Si48, with its lowest 30 atoms held, in a cell of 1.36 nm² by 22.5 Å, with a dipole correction. Its k-mesh is 2×2 shifted for structures and 3×3 for energies, which are extrapolated from a Gaussian smearing of 0.2 eV. Each energy had a search for lower electronic states. rev-vdW-DF2's also tested for a magnet, and the other methods have spin only where it found one. Wavenumbers are with the slab held still, so by the reduced mass the stretch of a bond to one of its atoms is too low, by up to about half where that atom is much the lighter. Reactants and products are each at their lowest found, and apart, from runs that aren't among those timed here. Atoms count as bonded within 1.22 times the sum of their covalent radii plus 0.1 Å, and hollows of different stacking aren't told apart.", "search": "The learned potential PET-MAD began 18 scans and 40 guesses with the bonds half made, and refined the lowest, which it also tried at 24 other places. Another learned potential climbed from 32 copies of the lowest tops. DFT tried 3 of the lowest paths, and a lower one may exist. Moves between sites and conformers are taken to be faster than the step. One calculator jumped between all these structures, which is the likely cause of any warning on its trajectory's energy.", "known_errors": ["Against 15 barriers of small molecules on Ru, Rh, Ir and NiAl, derived from measurements (three are those of functionals that match molecular beams, one of them RPBE), the mean absolute error was 0.41 eV (46% of the mean size) in rev-vdW-DF2, 0.50 (55%) in r²SCAN+rVV10, 0.35 (39%) in optB88-vdW and 0.16 (18%) in RPBE. On average rev-vdW-DF2 put the 7 from the gas 0.56 eV (77%) too low, the 5 splittings on the surface 0.29 eV (31%) too low and the 3 recombinations 0.28 eV (22%) too high. In rev-vdW-DF2, 29 differences between them of over 0.2 eV (0.87 on average) were 58% off, and 86% had the right sign. So rev-vdW-DF2 missed our pass mark (0.2 eV and 25%, with differences under 50% off and 85% right in sign). RPBE met it. Trends between faces are barely tested. No measured case had a halogen, a precursor or a large ligand, or was on Mo or a silicide.", "No measured case had B, Si, P, a bare cluster or a C–C scission, and the error in an energy of formation grows with each atom.", "A random 162 steps were searched again on PET-MAD alone, about three times as hard and from another seed. In rev-vdW-DF2 its top was over 0.1 eV lower (about 14% of a typical barrier) in 24, and that much higher in 11. Only 10 of the lower ones were converged saddles that lead to the products, and those were at most 0.5 eV lower.", "As a test of the program alone, VASP made r²SCAN+rVV10 single points on the same structures for 1099 steps of smaller fragments without spin. Its barriers differed from our DFT code's by a mean 0.004 eV (0.6% of their mean size), and by at most 0.03."], "outcome": "The top is a saddle that was converged on DFT's forces, with a negative curvature along its mode. DFT relaxations from its two sides gave the structures before and after it. Those could stop at 0.05 eV/Å, so either may be a shelf and no true minimum.", "top_above_the_reactants_eV": {"rev-vdW-DF2": 1.4, "r²SCAN+rVV10": 1.52, "optB88-vdW": 1.35, "RPBE": 1.51, "range": "0.17 eV, 12% of their mean size (0.17 eV without RPBE)"}, "reaction_energy_eV": {"rev-vdW-DF2": 0.43, "r²SCAN+rVV10": 0.53, "optB88-vdW": 0.34, "RPBE": 0.49, "range": "0.19 eV, 42% of their mean size (0.19 eV without RPBE)", "signs": "agree"}, "rates": {"about": "By transition-state theory, at kT/h over the highest in free energy of the top and the two sides, with no tunnelling, diffusion or count of equivalent paths. Where two fragments meet, a constant is per site, and is to be multiplied by both coverages. The adsorbate's atoms vibrate harmonically on a rigid slab, with imaginary modes and those under 50 cm⁻¹ raised to that, which understates the entropy of what is loosely bound.", "°C": [200, 300, 400], "forward": {"rev-vdW-DF2_zero_point_change_to_the_top_eV": -0.05, "rev-vdW-DF2_prefactor_over_the_top_at_300_°C_per_s": "1.0e+13", "log10_rate_constant_per_s": {"rev-vdW-DF2": [-1.4, 1.2, 3.0], "r²SCAN+rVV10": [-2.6, 0.2, 2.1], "optB88-vdW": [-0.9, 1.6, 3.3], "RPBE": [-2.5, 0.2, 2.2], "range": [1.7, 1.4, 1.2], "range_without_RPBE": [1.7, 1.4, 1.2]}}, "backward": {"rev-vdW-DF2_zero_point_change_to_the_top_eV": 0.0, "rev-vdW-DF2_prefactor_over_the_top_at_300_°C_per_s": "4.4e+12", "log10_rate_constant_per_s": {"rev-vdW-DF2": [2.3, 4.1, 5.4], "r²SCAN+rVV10": [2.2, 4.0, 5.3], "optB88-vdW": [1.9, 3.8, 5.1], "RPBE": [1.9, 3.8, 5.1], "range": [0.4, 0.3, 0.3], "range_without_RPBE": [0.4, 0.3, 0.3]}}}, "in_rev-vdW-DF2": {"apart": {"CCCCC*": "C to 2 Si and 1 Ti; C to 1 Si and 1 Ti (×2); C to 1 Si and 2 Ti; C to 2 Si and 2 Ti", "C*": "C to 3 Si and 2 Ti", "CCCC*": "C to 1 Si and 3 Ti; C to 2 Ti; C to 1 Si and 1 Ti; C to 2 Si and 1 Ti"}, "along_the_path": {"before": {"eV_against_the_top_on_the_structures_mesh": -1.4, "parting_C4–C5_Å": 1.47, "bonded": "C to 2 Si and 1 Ti; C to 1 Si and 1 Ti (×2); C to 1 Si and 2 Ti; C to 2 Si and 2 Ti"}, "top": {"eV_against_the_top_on_the_structures_mesh": 0.0, "parting_C4–C5_Å": 2.32, "bonded": "C to 2 Si and 1 Ti; C to 1 Si and 1 Ti (×2); C to 1 Si and 2 Ti; C to 2 Si and 2 Ti"}, "after": {"eV_against_the_top_on_the_structures_mesh": -0.06, "parting_C4–C5_Å": 2.62, "bonded": "C to 2 Si and 1 Ti; C to 1 Si and 1 Ti (×2); C to 1 Si and 2 Ti; C to 2 Si and 2 Ti"}}, "at_the_top": {"bonds_to_the_slab_Å": {"C1–Si(s)": [1.85, 1.94], "C1–Ti(s)": [2.3], "C2–Si(s)": [1.91], "C2–Ti(s)": [2.2], "C3–Si(s)": [1.87], "C3–Ti(s)": [2.21], "C4–Si(s)": [1.9], "C4–Ti(s)": [2.14, 2.33], "C5–Si(s)": [1.81, 1.83], "C5–Ti(s)": [2.15, 2.19]}, "own_bonds_Å": {"C1–C2": 1.45, "C2–C3": 1.46, "C3–C4": 1.43}, "bader_charge_e": -6.16, "bader_charges_e": {"C1": -1.47, "C2": -0.78, "C3": -0.8, "C4": -1.06, "C5": -2.05}, "work_function_eV": {"clean": 4.68, "with_it": 4.84}, "d_band_centre_of_the_bonded_atoms_when_clean_eV": 1.1, "largest_move_of_a_slab_atom_Å": 0.76, "wavenumbers_cm-1": "163i 302 358 412 451 475 519 586 651 686 803 831 1046 1117 1148", "structure_Å": "C1 0.00 0.00 0.86; C2 -0.11 1.44 0.96; C3 -1.44 1.96 0.65; C4 -2.33 0.97 0.12; C5 -4.64 1.07 0.02; Ti(s) -0.59 0.97 -1.14; Si(s) 1.25 -0.71 -0.31; Si(s) -1.71 -0.80 0.42; Si(s) 1.17 2.65 0.23; Si(s) -1.66 3.40 -0.52; Ti(s) -3.52 1.68 -1.75; Ti(s) -6.51 0.96 -1.02; Si(s) -4.58 -0.66 -0.54; Si(s) -5.02 2.84 0.25"}}, "notes_on_the_results": {"doubts": ["C* moves an atom of the slab by 1.31 Å, so it doesn't simply lie on the face as that was cut.", "CCCC* moves an atom of the slab by 1.1 Å, so it doesn't simply lie on the face as that was cut.", "The top moves an atom of the slab by 0.76 Å, so it doesn't simply lie on the face as that was cut."]}, "run_times": ["a search for a fragment's poses with the learned potential PET-MAD (77 atoms): 387 s on 16 vCPUs (AMD EPYC).", "a search for a step's saddles with the learned potential PET-MAD (77 atoms): 326 s on 16 vCPUs (Intel Xeon).", "rev-vdW-DF2 search for a saddle and its ends in our DFT code, with the learned potential PET-MAD choosing the steps, 2 runs (77 atoms): 242 to 465 s each on 16 vCPUs (AMD EPYC).", "rev-vdW-DF2 relaxation of a slab in our DFT code (72 atoms): 25 s on 16 vCPUs (AMD EPYC).", "rev-vdW-DF2 single point on a slab in our DFT code, with a search for lower electronic states, 3 runs (72 to 77 atoms): 15 to 533 s each on 16 vCPUs (AMD EPYC, Intel Xeon).", "r²SCAN+rVV10 single point on a slab in our DFT code, with a search for lower electronic states, 2 runs (72 to 77 atoms): 68 to 118 s each on 16 vCPUs (AMD EPYC).", "optB88-vdW single point on a slab in our DFT code, with a search for lower electronic states, 2 runs (72 to 77 atoms): 23 to 56 s each on 16 vCPUs (AMD EPYC, Intel Xeon).", "RPBE single point on a slab in our DFT code, with a search for lower electronic states, 2 runs (72 to 77 atoms): 31 to 32 s each on 16 vCPUs (AMD EPYC).", "searches for saddles and their ends with a learned potential, and not DFT (77 atoms): 23 s on one shared H100.", "rev-vdW-DF2 force constants of an adsorbate by finite differences in our DFT code (77 atoms): 391 s on 16 vCPUs (AMD EPYC)."]}